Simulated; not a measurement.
{"formula": "Ba4PdSi3", "space_group": "Pmm2", "property": "optical response and colour of a metal", "method": {"name": "r²SCAN", "program": "dft", "known_error": "In our tests on 21 metals, its reflectance near 633 nm missed the measured one by 4 percentage points in the median, but by 19 to 28 in copper, TiN and AuAl₂, and in an earlier test by 38 in VN."}, "notes": ["The spectrum is that of independent particles, without local fields or spin–orbit coupling. The free electrons' damping isn't calculated, but taken as 0.1 eV. The transitions between bands are smeared by 0.1 eV, and their lifetimes, which would smooth peaks and dips, are left out.", "A reflectance is a flat surface's at normal incidence, and the colour is that of its mirror reflection in daylight. They and ε are means over polarisations. The film is free-standing and has that mean ε, and the sunlight is AM1.5G. The sphere is far smaller than the wavelength, and a value for a range is a mean over photon energy. The dip is the lowest clear local minimum from 390 to 750 nm, and its place is only rough.", "The lowest plasmon is taken as the first energy at which ε₁ rises through zero with an ε₂ under 2, or under 5 if that zero is sharp. The strongest peak of energy loss can lie far higher. Over 8 eV ε₁ often grazes zero, so the plasmon can be many eV wide, and another zero could have counted. Its energy hasn't been tested against measurement."], "values": {"unscreened_plasma_energy_of_free_electrons_eV": 2.09, "least_unscreened_plasma_energy_over_polarisations_eV": 0.67, "polarisation_of_plasmon_and_onset": "along a", "lowest_plasmon_eV": 9.6, "interband_onset_eV": null, "reflectance_percent": {"450 nm": 41, "550 nm": 43, "633 nm": 43, "650 nm": 43}, "permittivity_at_633_nm": {"ε1": 5.5, "ε2": 12}, "dip_in_reflectance": {"wavelength_nm": 480, "reflectance_percent": 39}, "interband_ε2": {"0.5 eV": 19, "0.75 eV": 19, "1 eV": 18, "1.25 eV": 13, "1.5 eV": 12, "2 eV": 12, "3 eV": 12, "5 eV": 5.3}, "colour_CIELAB": {"L*": 71, "a*": 0, "b*": 2, "C*": 2}, "sunlight_absorbed_by_an_opaque_piece_percent": 55, "daylight_through_a_10_nm_film_percent": 35, "width_of_hyperbolic_range_eV": 0.28, "absorption_of_a_small_sphere_in_water_um2_per_um3": {"400 to 700 nm": 17, "700 to 1350 nm": 6.4}, "mean_interband_ε2_from_800_to_2500_nm": 16}, "structure": {"cell": {"a": 4.311, "b": 5.056, "c": 11.732}, "sites": [["Ba", "1a", 0, 0, 0], ["Ba", "1b", 0, 0.5, 0.498], ["Ba", "1c", 0.5, 0, 0.7159], ["Ba", "1d", 0.5, 0.5, 0.2156], ["Pd", "1a", 0, 0, 0.3096], ["Si", "1b", 0, 0.5, 0.8002], ["Si", "1c", 0.5, 0, 0.4013], ["Si", "1d", 0.5, 0.5, 0.9158]], "relaxed_in": "r²SCAN", "starting_structure": "a calculated one from the Alexandria database"}, "ground_state": {"method": "r²SCAN", "program": "dft", "energy_above_hull_meV_per_atom": 77, "magnetic_order": "none"}, "notes_on_the_results": {"notes": ["The free electrons' plasma energy is 2.09 eV (3.3 along a, 1.4 along b and 0.7 along c). The plasmon is given for light polarised along a, where the crystal conducts best. That polarisation's ε₁ first rises through zero at 1.52 eV, but with an ε₂ of 17 that is too damped to count as a plasmon. The lowest zero that is sharp, or has little loss, is the plasmon at 9.60 eV.", "For light polarised along a, the ε₂ of the transitions between bands is already over 1 at 0.3 eV, the lowest energy that is looked at, so no onset is given. A clear window, in which it stays under 1 just above the plasmon, is looked for only where the plasmon lies under 5 eV.", "At 633 nm, by axis, ε is −2.6 + 14i along a, 5.8 + 9.9i along b and 13 + 12i along c. Depending on the polarisation, it reflects 52% along a, 36% along b and 41% along c, a contrast of 16 points.", "The absorption of a small sphere of it in water has no strong, clear peak between 0.5 and 5 eV, but rises to 95 μm² per μm³ by 5 eV. The sphere's plasmon needs ε₁ near −3.5 and a small ε₂.", "From 0.32 eV to 0.60 eV the crystal is hyperbolic: ε₁ is negative for one polarisation and positive for another, and in both larger in size than ε₂. The loss matters least at 0.44 eV, where ε is −67 + 53i along a, 12 + 17i along b and 18 + 7.6i along c. Its lower end is set by the negative ε₁, and just beyond it ε is −124 + 127i along a. Its upper end is set by the negative ε₁, and just beyond it ε is −27 + 27i along a."]}, "run_times": {"this_property": ["r²SCAN single point with independent-particle optics (8 atoms, 240 k-points, 120-point k-mesh for the optics, 130 bands, k·p interpolation between the k-points): 96 s on 4 vCPUs (AMD EPYC)."]}}